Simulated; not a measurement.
{"formula": "MgPd6In8", "space_group": "R-3", "property": "relaxed structure and formation energy", "method": {"name": "r²SCAN", "program": "dft", "known_error": "On alloys and other crystals with few anions or none in our tests, it missed measured formation enthalpies by 0.05 eV per atom and volumes by 1.5% on average. Its competing phases and elements may have used any of our builds. Put on one zero, their energies agreed within 0.13 meV per atom in nine of ten, but about one magnetic run in fifty ended in another state."}, "notes": ["A learned potential took the relaxation's first steps, and DFT finished it. No distortion of lower symmetry was looked for, except any that an order of spins or orbitals brings, so the crystal may be unstable against one.", "The hull is built from a list of measured and predicted phases of these elements, in the same method. Most of those were relaxed by a learned potential and then loosely by DFT, which in a few left the potential's cell as it was.", "In our tests the cohesive energies of 22 transition metals missed by 0.4 eV per atom on average, and a compound carries its elements' errors in proportion.", "The states at the Fermi level are averaged over about 0.1 eV.", "A label such as In1 counts that element's sites, in the structure's order.", "The formation energy is relative to hcp Mg, fcc Pd (ferromagnetic in r²SCAN, unlike the real metal; the moments lower that metal by about 10 meV per Pd atom) and tetragonal In.", "Our list of phases has no other structure of this formula, so none was compared."], "structure": {"cell": {"a": 7.866, "c": 16.595}, "sites": [["Mg", "3a", 0, 0, 0], ["Pd", "18f", 0.0001, 0.3337, 0.6172], ["In", "6c", 0, 0, 0.3324], ["In", "18f", 0.0035, 0.3258, 0.118]], "relaxed_in": "r²SCAN", "before_relaxation": {"source": "a calculated one from the Alexandria database", "space_group": "R-3", "cell": {"a": 7.946, "c": 16.712}, "sites": [["Mg", "3a", 0, 0, 0], ["Pd", "18f", 0.0004, 0.3342, 0.6169], ["In", "6c", 0, 0, 0.3324], ["In", "18f", 0.0036, 0.3256, 0.1177]]}}, "values": {"formation_energy_eV_per_atom": -0.586, "energy_above_hull_meV_per_atom": 0, "cohesive_energy_eV_per_atom": 3.62, "band_gap_eV": 0.0, "states_at_fermi_level_per_eV_per_atom": 0.27, "unenhanced_sommerfeld_coefficient_mJ_per_K2_per_mol_of_atoms": 0.64, "density_g_per_cm3": 8.86, "volume_Å3_per_atom": 19.76, "magnetic_order": "none", "dimensions_of_bonding": 3, "is_polar": false, "nearest_neighbours_Å": {"Pd–In": 2.74, "Mg–Pd": 2.75}, "neighbours": {"Mg": "6 Pd at 2.75 Å and 6 In at 3.21 Å", "Pd": "7 In at 2.74 to 2.93 Å, 1 Mg at 2.75 Å and 3 Pd (2 at 3.09 and 1 at 3.10 Å)", "In1": "6 Pd (3 at 2.74 and 3 at 2.75 Å) and 6 In (3 at 3.30 and 3 at 3.31 Å)", "In2": "5 Pd at 2.75 to 2.93 Å, 5 In at 3.06 to 3.31 Å and 1 Mg at 3.21 Å"}, "lowest_mixture_of_other_formulas": [{"formula": "Pd2In3", "space_group": "P-3m1", "share_of_atoms": 0.667, "formation_energy_eV_per_atom": -0.556, "structure_is_from": "the Materials Project"}, {"formula": "MgPd2In2", "space_group": "P-3m1", "share_of_atoms": 0.333, "formation_energy_eV_per_atom": -0.617, "structure_is_from": "Alexandria"}], "energy_above_that_mixture_meV_per_atom": -10}, "notes_on_the_results": {"notes": ["The relaxed crystal is itself among the listed phases, one from Alexandria.", "No lower state came from starting with parallel spins."]}, "run_times": {"relaxation_and_ground_state": ["The learned potential PET-MAD, first guess at the structure, which DFT may not use (15 atoms): 14 s on 4 vCPUs (Intel Xeon).", "r²SCAN single point, 2 runs (15 atoms): 13 s (5×5×5 k-mesh, light settings) and 16 s (50 k-points, spin-polarised) on 4 vCPUs (AMD EPYC).", "r²SCAN single point, 3 runs (15 atoms): from 9 s (5×5×5 k-mesh, spin-polarised, light settings) to 14 s (324 k-points) on 16 vCPUs (AMD EPYC), summing to 33 s.", "r²SCAN relaxation (15 atoms, 162 k-points, 5 steps): 13 s on 16 vCPUs (AMD EPYC).", "r²SCAN single point with band energies (15 atoms, 162 k-points, bands at 145 k-points): 24 s on 16 vCPUs (AMD EPYC).", "Together these used 22 vCPU-minutes."]}}